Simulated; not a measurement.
{"formula": "SiAsTe3", "space_group": "R-3", "property": "vacancy", "of": {"defect": "Si vacancy", "charge": 0}, "method": {"name": "r²SCAN+rVV10 supercell, relaxed in a fixed cell", "program": "dft", "known_error": "In 25 pure metals the vacancy's energy was 0.3 eV from the measured one on average and up to 1.1 eV off, and five vacancies other than O's in compounds with a gap were 0.2 to 1.1 eV too low; no alloy or metallic compound was checked, and of magnetic compounds only two oxides, whose O vacancies were 0.3 and 0.9 eV too high."}, "notes": ["It is in a supercell of 70 atoms that repeats every 12.8 Å.", "In the compound the chemical potential of Si is at most its element's, and wherever it is lower, the vacancy costs less by as much.", "This functional tends to spread holes that may really be localised, with a distortion and a deep level, and no starting structure was made to localise a single one.", "Only the neutral defect was calculated, though in a crystal with a gap a charged one may cost less.", "The values leave out spin–orbit coupling.", "The remaining notes are on the crystal's structure and ground state.", "Without spin–orbit coupling, a narrow gap in r²SCAN+rVV10 of a compound of Sb, Te, Hg or Tl can be too wide as well as too narrow.", "With spin–orbit coupling a gap in r²SCAN+rVV10 is usually too narrow, so it needn't be nearer the real one than the gap without."], "values": {"formation_energy_with_its_atom_put_in_its_element_eV": 0.58, "the_same_with_no_atom_moved_eV": 2.81, "element_as": "Si (space group Fd-3m)", "change_of_net_moment_muB": 0.0}, "structure": {"cell": {"a": 6.964, "c": 21.235}, "sites": [["Si", "6c", 0, 0, 0.0537], ["As", "6c", 0, 0, 0.3317], ["Te", "18f", 0.0026, 0.3488, 0.9127]], "relaxed_in": "r²SCAN+rVV10", "starting_structure": "a guess, made by putting other elements into another crystal's structure, and relaxing or resizing it with learned potentials"}, "ground_state": {"method": "r²SCAN+rVV10", "program": "dft", "energy_above_hull_meV_per_atom": 2, "magnetic_order": "none"}, "notes_on_the_results": {"notes": ["Relaxing moves the nearest atoms: 1 Si by 1.14 Å inwards; 3 Te by 0.27 Å inwards. The distances that shorten by 0.4 Å or more, to under 3.6 Å, are 3 Si–Te from 3.85 to 2.73 Å.", "The crystal's gap in r²SCAN+rVV10 is 0.78 eV, and the vacancy leaves 2.0 empty states in it, about 0.5 eV above the valence band, and 2.0 holes in the valence band or near it. Electrons or holes crowd the band of so small a cell, and an estimate of that, 0.29 eV, has been taken off the energy. Even so, the vacancy's energy can lie 0.5 eV from a lone one's.", "A learned potential (PET-OMat) gave DFT its first guess, and found no other low minimum by pushing the atoms around this vacancy. From the undistorted crystal, DFT reached the same energy. Two further starting structures for DFT had a new bond between two of the vacancy's anions, or one anion moved into the empty site. Those gave no clearly lower form. Also relaxed: the same site from a starting structure with an anion in the empty site, 0.80 eV higher (its largest move is Te's 1.47 Å and its shortest new contact is Si–Te at 2.56 Å)."]}, "run_times": {"this_property": ["The learned potential PET-OMat, relaxations of a supercell with a vacancy (69 atoms, 1 defect position): 51 s on 16 vCPUs (AMD EPYC).", "r²SCAN+rVV10 relaxation in a fixed cell, 5 runs (2×2×2 k-mesh): from 42 s (69 atoms, 5 steps) to 2.7 min (69 atoms, 12 steps) on 16 vCPUs (AMD EPYC), summing to 7.4 min.", "r²SCAN+rVV10 single point, 11 runs: from 8 s (10 atoms, 189 k-points) to 87 s (69 atoms, 2×2×2 k-mesh, spin-polarised) on 16 vCPUs (AMD EPYC), summing to 11 min.", "r²SCAN+rVV10 single point (10 atoms, 56 k-points): 9 s on 4 vCPUs (AMD EPYC).", "Together these used 5.0 vCPU-hours.", "Its runs, timed or not, include those on the perfect crystal, but not any shared ones behind its element's energy."]}}